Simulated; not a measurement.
{"formula": "SrGaTaO5", "space_group": "C2/c", "property": "elastic stiffness", "method": {"name": "r²SCAN, from the stresses under strains of about 1% with the atoms relaxed, at 0 K", "program": "dft", "known_error": "In our tests of r²SCAN on semiconductors and insulators without moments, the bulk modulus was typically 6% from the measured one (167 crystals), and the shear modulus 4%, mostly too high (57)."}, "notes": ["The constants are the independent ones, in Voigt's notation, with x along a and y in the plane of a and b.", "The first three moduli are a polycrystal's, as Hill's means of Reuss's and Voigt's bounds, and they give the sound speeds and the Debye temperature. The hydrostatic bulk modulus is a single crystal's, in the limit of zero pressure. The minimum conductivity is Cahill's estimate of what vibrations alone would carry in the same solid fully disordered, at high temperature, and isn't the crystal's.", "An elastically stable crystal can still have unstable vibrations.", "The values leave out spin–orbit coupling.", "The remaining notes are on the crystal's structure and ground state.", "In a wide-gap oxide of Ti, V, Nb, Ta, Mo or W, the gap in r²SCAN is typically 0 to 15% below the measured edge of absorption, by our tests."], "caution": "Some of these results are doubtful; see the notes after them.", "values": {"bulk_modulus_GPa": 119, "shear_modulus_GPa": 51.2, "young_modulus_GPa": 134, "poisson_ratio": 0.31, "elastically_stable": true, "elastic_constants_GPa": {"C11": 167, "C12": 74.6, "C13": 73.5, "C22": 259, "C23": 89.9, "C33": 243, "C44": 36.2, "C55": 95.0, "C66": 50.6, "C15": 59.1, "C25": 11.2, "C35": -19.4, "C46": 27.8}, "density_g_per_cm3": 6.36, "hydrostatic_bulk_modulus_GPa": 111, "bulk_modulus_bounds_GPa": [111, 127], "shear_modulus_bounds_GPa": [37.4, 65.1], "universal_anisotropy_index": 3.9, "bulk_over_shear_modulus": 2.32, "young_moduli_along_x_y_z_GPa": [94.4, 211, 173], "linear_compressibilities_along_x_y_z_per_TPa": [5.79, 1.86, 1.4], "longitudinal_sound_speed_km_per_s": 5.42, "transverse_sound_speed_km_per_s": 2.84, "mean_sound_speed_km_per_s": 3.17, "debye_temperature_K": 396, "minimum_lattice_thermal_conductivity_W_per_m_K": 1.1}, "structure": {"cell": {"a": 6.912, "b": 9.239, "c": 7.482, "beta": 113.98}, "sites": [["Sr", "4e", 0, 0.3301, 0.25], ["Ga", "4e", 0, 0.6864, 0.25], ["Ta", "4a", 0, 0, 0], ["O", "4e", 0, 0.062, 0.25], ["O", "8f", 0.0961, 0.2008, 0.5999], ["O", "8f", 0.2003, 0.4402, 0.9129]], "relaxed_in": "r²SCAN", "starting_structure": "a calculated one from the Alexandria database"}, "ground_state": {"method": "r²SCAN", "program": "dft", "energy_above_hull_meV_per_atom": 0, "magnetic_order": "none"}, "notes_on_the_results": {"notes": ["The crystal is so anisotropic that its polycrystal's shear modulus, and what follows from that, is only a rough guide."]}, "run_times": {"this_property": ["r²SCAN relaxation in a fixed cell for the elastic constants, 6 runs (16 atoms, 100 k-points): from 24 s to 69 s (both of those: 5 steps) on 4 vCPUs, summing to 4.8 min.", "r²SCAN relaxation in a fixed cell for the elastic constants, 2 runs (16 atoms, 100 k-points): 4 s (6 steps) and 4 s (5 steps) on one H100 GPU.", "r²SCAN relaxation in a fixed cell for the elastic constants (16 atoms, 100 k-points, 5 steps): 13 s on 16 vCPUs (AMD EPYC).", "Together these used 23 vCPU-minutes and 8 s of an H100."]}}